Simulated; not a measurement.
{"formula": "Zr6RhAu", "space_group": "Pm-3", "property": "Mössbauer parameters", "of": {"nucleus": "197Au"}, "method": {"name": "r²SCAN", "program": "dft", "known_error": "In our tests on ten salts, and no alloy, its splittings missed the measured ones by 0.4 mm/s on average, and by as much where they were small."}, "notes": ["The parameters are for atoms at rest. They are calculated with harder PAW data than usual. Velocities are for the γ ray of 77.3 keV.", "The line was fitted to shifts from −1.47 to +2.45 mm/s, so one outside that range may be further off.", "The values leave out spin–orbit coupling."], "structure": {"cell": {"a": 5.467}, "sites": [["Zr", "6f", 0.2472, 0, 0.5], ["Rh", "1a", 0, 0, 0], ["Au", "1b", 0.5, 0.5, 0.5]], "relaxed_in": "r²SCAN", "starting_structure": "a calculated one from the Alexandria database"}, "values": {"sites": {"Au": {"isomer_shift_mm_per_s": null, "quadrupole_splitting_mm_per_s": 0}}}, "ground_state": {"method": "r²SCAN", "program": "dft", "energy_above_hull_meV_per_atom": 66, "magnetic_order": "none"}, "notes_on_the_results": {"notes": ["At Au the isomer shift comes out as +5.20 mm/s.", "By Löwdin's projections, Au's d orbitals hold 9.45 electrons. These counts move charge from anions to cations, so they compare only between sites with like neighbours, and to about 0.03 electron.", "The isomer shift is against a source in Pt, from the density at the nucleus by a straight line that is fitted to the measured shifts of 12 sites. It misses those by nearly a fifth of their range, so the shift isn't given as a value."]}, "run_times": {"this_property": ["r²SCAN single point with electric field gradients (8 atoms, 2,662 k-points, 800 eV cutoff): 24 s on 16 vCPUs (AMD EPYC).", "r²SCAN single point with electric field gradients (8 atoms, 1,372 k-points, 800 eV cutoff): 48 s on 4 vCPUs (AMD EPYC).", "r²SCAN single point (8 atoms, 9×9×9 k-mesh): 13 s on 4 vCPUs (AMD EPYC).", "Together these used 10 vCPU-minutes."]}}